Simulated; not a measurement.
{"formula": "YRh4In3", "space_group": "R-3m", "property": "Bader charges", "method": {"name": "r²SCAN, with Bader's analysis of the density", "program": "our DFT code", "known_error": "In our tests on over 100 crystals, our DFT code's and VASP's mean charges of an element differed by 0.01 e in the median, and by about 0.3 e at most, in perchlorates, where our DFT code's match a calculation with all the electrons."}, "notes": ["Sites are numbered by element in the order of the structure's list, and are given only where an element's atoms differ by 0.05 e or more.", "A Bader charge is not an oxidation state: in a salt it's usually smaller, and in an alloy it also counts how the atoms share the space.", "Our own script averages the atoms' charges, and gives any maximum of the density on a bond between two like atoms of a non-metal or metalloid to those atoms.", "Electrons between the atoms, as in an electride, count as an atom's unless the density has a maximum there."], "values": {"mean_charges_e": {"Y": 1.65, "Rh": -0.82, "In": 0.55}, "charges_of_unlike_sites_e": {"Rh1": -0.73, "Rh2": -0.92, "In1": 0.66, "In2": 0.49}, "mean_basin_volumes_Å3": {"Y": 13.2, "Rh": 19.2, "In": 15.9}}, "structure": {"cell": {"a": 4.604, "c": 22.492}, "sites": [["Y", "3a", 0, 0, 0], ["Rh", "6c", 0, 0, 0.1278], ["Rh", "6c", 0, 0, 0.3798], ["In", "3b", 0, 0, 0.5], ["In", "6c", 0, 0, 0.2507]], "relaxed_in": "r²SCAN", "starting_structure": "a calculated one from the Alexandria database"}, "ground_state": {"method": "r²SCAN", "program": "our DFT code", "energy_above_hull_meV_per_atom": 12, "magnetic_order": "none"}, "notes_on_the_results": {"notes": ["The remaining notes are on the crystal's structure and ground state.", "The crystal lies 12 meV per atom above another structure of this formula, one built by analogy with a form of HoRh₄In₃, in space group P4/mmm."]}, "run_times": {"this_property": ["Our DFT code, r²SCAN single point with Bader charges (8 atoms, 864 k-points): 25 s on 4 vCPUs (AMD EPYC)."]}}